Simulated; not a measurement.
{"property": "XPS core-level shifts at a defect", "host": "bixbyite In₂O₃", "formula": "In2O3", "space_group": "Ia-3", "defect": "Al on a site of In next to C on a site of O", "symbol": "Al_In–C_O(+2)", "charge": 2, "series": ["Core-level shifts of Al in bixbyite In₂O₃", "Core-level shifts of the host's atoms around a guest on a site of In next to C on a site of O in bixbyite In₂O₃"], "method": "Every value is calculated by DFT, and not measured, in the plane-wave PAW program VASP 6.6.1. The cell has 160 sites, on a lattice from r²SCAN in our DFT code, with one mean-value k-point, a cutoff of 410 eV and the PAW files Al_GW, C, In_d and O. The start is the lowest state of this charge in an earlier search of many sites, shapes and spins, in r²SCAN and HSE06. Its relaxation is in the meta-GGA r²SCAN, as a closed shell. That state's bonds, charges and core levels are used to choose at most three atoms, within 5.5 Å of the defect. On that structure, r²SCAN, the screened hybrid HSE06 and the GGA PBEsol give each one's binding energy as the difference of two total energies (ΔSCF), without and with a whole core hole. Its electron leaves the cell, the valence electrons relax, and the atoms and the other core electrons are held. The hole has no spin, and there is no spin–orbit coupling. Such an energy holds a constant of the PAW file, so only its shift is given, from a reference in the same supercell. Our own code aligns each cell with the perfect one by its far atoms' core levels, and takes out the potential of a charged defect's images, as Kumagai and Oba's point charges (Phys. Rev. B 89, 195205) in the crystal's calculated static permittivity. Bader charges are from critic2, with the smooth valence density summed in the whole density's basins, so they can differ from all-electron ones. The warm-ups start from neutral atoms' density, which in a charged cell draws a harmless warning from VASP's mixer (BRMIX).", "definitions": "A positive shift is to a higher binding energy. It's that between two peaks of one sample, with one Fermi level, in the limit of few defects. A defect that moves the Fermi level also moves all the peaks together, which isn't counted. A charged defect's own potential is counted, with no screening by free carriers or by a nearby defect of the other sign. The initial-state part is from the Kohn–Sham core level in the ground state, and the screening part is the rest, which is negative where the electrons screen the hole better than at the reference. The final state is the one that an SCF with a closed shell reached, and there are no satellites, widths or intensities. Few atoms lie beside a dilute defect, so a shift doesn't show that its peak could be seen. A small v is a vacancy.", "lab_check": "This method missed its lab check, whose mark was a mean miss of 25%. On 36 shifts of a host's atom with one or two known bonds changed, r²SCAN's mean miss was 0.63 eV, or 56% of the measured shifts' mean size (59% in HSE06 and 52% in PBEsol). Of the 34 that were measured at 0.3 eV or more, it gave 33 the right sign and 1 almost no shift, but it gave the smaller shift of Si–H in silicon the wrong sign. All are lines of O, C, Si, Ge or As, so no metal's line was checked, and none was measured at a lone defect in a bulk crystal. They are of the same bond at a surface, at an interface or in a film, where its strain, screening and charge differ. Our shift was too large in 13 of the 14 where our defect was charged (mostly O–H), and too small in 15 of the 22 where it was neutral. On 6 shifts between two forms of a guest, mostly in heavily doped or implanted samples, r²SCAN's mean miss was 2.55 eV (89%), with every sign right. Most of that miss is from two shifts in SiO₂ between forms of opposite charge, which it made about 2.5 times too large.", "known_error": "In our tests in r²SCAN, a cell about twice as large moved 35 shifts at 16 charged defects by a mean 0.02 eV (1.5% of their mean size) and at most 0.08, and 12 shifts at 6 neutral ones by a mean 0.04 eV (6%) and at most 0.15, at a deep defect in silicon. A cutoff of 600 eV with harder PAW files for the light elements moved 20 shifts by a mean 0.01 eV (0.7%). Like atoms' core levels in the perfect cells differ by up to 0.04 eV, and mostly by under 0.01, so a shift of under 0.1 eV means little. Searching 61 defects again, with three times the random moves, found a lower state at 7 of their 183 stable charges (4%).", "notes": ["In our tests on a few gas molecules, the frozen core of this PAW file for Al put two Al 2p shifts a mean 0.15 eV (12%) off all-electron ΔSCF's in PySCF."], "lines": [{"line": "Al 2p", "atom": "Al1", "which": "the defect's own Al", "neighbours_in_r²SCAN": "3 O at 1.77 to 1.78 Å, 1 C at 1.91 Å and 2 In at 2.85 to 2.87 Å", "Bader_charge_in_r²SCAN_e": 2.41, "against": "the line of Al_In(0) in the same crystal", "note": "With the hole the far atoms feel only part of the charge that they do of a hole in the perfect crystal (73% in PBEsol). So some charge may have fallen towards that hole, or another final state may lie close by, and this shift is less sure.", "shift_eV": {"r²SCAN": -0.03, "HSE06": -0.02, "PBEsol": 0.09}, "agreement_between_methods": "The three methods agree that it's within 0.1 eV of zero. They span 0.12 eV.", "parts_in_r²SCAN_eV": {"initial_state": 0.18, "screening": -0.21}, "alignment_and_images_included_in_r²SCAN_eV": 0.63, "reference_sites_in_r²SCAN": [{"neighbours": "6 O at 1.98 to 1.99 Å", "Bader_charge_e": 2.52}]}, {"line": "C 1s", "atom": "C2", "which": "the defect's own C", "neighbours_in_r²SCAN": "2 O at 1.29 Å and 1 Al at 1.91 Å", "Bader_charge_in_r²SCAN_e": 1.0, "against": "the line of C_O(+2) in the same crystal", "no_value": {"r²SCAN": "Its reference gave no value. With the core hole, the electrons didn't pass our tests of convergence."}}, {"line": "O 1s", "atom": "O4", "which": "the O whose bonds the defect changes most, or one of several such, which is on or near a site of its own, 1.3 Å from the nearest part of the defect", "neighbours_in_r²SCAN": "1 C at 1.29 Å and 2 In at 2.26 to 2.40 Å", "Bader_charge_in_r²SCAN_e": -1.29, "against": "the line of O in the perfect crystal", "note": "With the hole the far atoms feel only part of the charge that they do of a hole in the perfect crystal (57% in r²SCAN, 61% in HSE06 and 62% in PBEsol). So some charge may have fallen towards that hole, or another final state may lie close by, and this shift is less sure.", "shift_eV": {"r²SCAN": 2.95, "HSE06": 2.98, "PBEsol": 2.89}, "agreement_between_methods": "The three methods agree on the sign. They span 0.09 eV, or 3% of their mean size.", "parts_in_r²SCAN_eV": {"initial_state": 2.59, "screening": 0.36}, "alignment_and_images_included_in_r²SCAN_eV": 0.54, "reference_sites_in_r²SCAN": [{"neighbours": "4 In at 2.13 to 2.23 Å", "Bader_charge_e": -1.29}]}], "structure_in_r²SCAN": {"shape": "One Al lies 0.82 Å from a 6-fold site of In, with 3 O at 1.77 to 1.78 Å, 1 C at 1.91 Å and 2 In at 2.85 to 2.87 Å. One C lies between the sites, with 2 O at 1.29 Å and 1 Al at 1.91 Å. A 4-fold site of O is empty, 2.43 Å from the Al and 2.81 Å from the C. Those two atoms are 1.91 Å apart. The site of In that holds Al is of kind 2 of 2, which has 6 O at 2.13 to 2.23 Å in the perfect crystal.", "largest_force_eV_per_Å": 0.03, "triplet_above_the_closed_shell_at_this_structure_and_k_point_eV": 0.56, "nearest_and_most_shifted_atoms": {"columns": "atom, x, y and z (Å from the defect's middle), Bader charge (e), and initial-state shift (eV; Al 2p, C 1s, In 3d and O 1s) from its own site in the perfect crystal, or for one of the defect's own atoms from its reference", "rows": ["Al1 -0.612 0.609 0.710 +2.41 +0.18", "C2 1.261 0.369 0.422 +1.00 -0.52", "O3 1.902 -0.419 1.216 -1.29 +2.56", "O4 1.877 1.067 -0.471 -1.29 +2.59", "O5 -0.773 1.723 2.073 -1.42 +0.92", "O6 -1.096 1.647 -0.647 -1.45 +1.30", "O7 -1.090 -0.911 1.503 -1.45 +1.38", "In8 0.441 -2.465 -2.123 +1.60 +0.90", "In9 -2.055 0.256 -2.160 +1.57 +0.96", "In10 -2.140 -2.202 0.090 +1.74 +0.91", "O11 -0.732 -3.636 -0.671 -1.26 +0.90", "O12 -3.388 -0.612 -0.668 -1.27 +0.80", "In13 -2.166 2.996 0.816 +1.91 +0.81", "In14 -2.191 0.395 3.092 +1.92 +0.83", "O15 1.605 -0.933 -3.010 -1.27 +0.74", "O16 -3.421 1.336 1.551 -1.29 +0.65", "In17 0.436 2.551 -2.093 +1.91 +1.09", "In18 0.414 -1.835 2.970 +1.90 +1.15"]}, "references": {"Al_In(0)": "One Al lies on a 6-fold site of In, with 6 O at 1.98 to 1.99 Å. The site of In that holds Al is of kind 1 of 2, which has 6 O at 2.18 Å in the perfect crystal.", "C_O(+2)": "One C lies between the sites, with 2 O at 1.28 to 1.31 Å and 2 In at 2.21 to 2.59 Å. A 4-fold site of O is empty, 2.30 Å from the C. Of the host's other atoms, these have drawn apart: In–O from 2.23 to 3.11 Å and O–In from 2.18 to 2.90 Å."}, "primitive_cell_Å": ["5.0785 5.0785 5.0785", "5.0785 -5.0785 -5.0785", "-5.0785 5.0785 -5.0785"], "supercell_matrix": [[-1, 1, 0], [-1, -1, -2], [-1, -2, -1]], "nearest_image_Å": 14.4}, "run_times": ["r²SCAN relaxation in VASP, with core levels and a triplet's single point, 3 runs (160 atoms): 764 to 3,384 s each on 16 vCPUs (AMD EPYC).", "r²SCAN relaxation of the perfect cell in VASP, with core levels and Bader charges (160 atoms): 545 s on 16 vCPUs (AMD EPYC).", "r²SCAN single point in VASP, and its Bader charges in critic2, 4 runs (160 atoms): 366 to 965 s each on 16 vCPUs (AMD EPYC).", "r²SCAN single points without a core hole and with each, in VASP, from a semilocal warm-up, 4 runs (160 atoms): 1,042 to 5,791 s each on 16 vCPUs (AMD EPYC).", "HSE06 single point without a core hole, in VASP, from a semilocal warm-up, 3 runs (160 atoms): 1,614 to 2,437 s each on 16 vCPUs (AMD EPYC, Intel Xeon).", "HSE06 single point with a core hole, in VASP, from a semilocal warm-up, 4 runs (160 atoms): 1,923 to 2,764 s each on 16 vCPUs (AMD EPYC, Intel Xeon).", "PBEsol single points without a core hole and with each, in VASP, from a semilocal warm-up, 3 runs (160 atoms): 446 to 1,380 s each on 16 vCPUs (AMD EPYC).", "PBEsol single point without a core hole, in VASP, from a semilocal warm-up (160 atoms): 215 s on 16 vCPUs (AMD EPYC).", "r²SCAN single points without a core hole and with each, in VASP, from a semilocal warm-up (160 atoms): 2,080 s on 32 vCPUs (Intel Xeon)."]}